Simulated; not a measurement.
{"formula": "BaLa2O4", "space_group": "Fd-3m", "property": "point defect", "of": {"defect": "Ba on La's site"}, "method": {"name": "r²SCAN supercell at one k-point, searched from several starting structures in PBEsol, relaxed in VASP, given its energies by single points in our DFT code, corrected for its size, and set against HSE06's band edges", "program": "VASP 6.6.1 for the supercells' structures, with our DFT code for their energies, our DFT code for the band edges and the permittivity, and pydefect 0.10.1 for the correction", "known_error": "This sort of defect wasn't checked systematically, but donors' levels deeper than 0.1 eV were 0.4 eV from measured ones on average, and anion vacancies' 0.6 eV, and localised holes were up to 0.8 eV too deep; formation energies were 0.5 eV off for Schottky and Frenkel pairs, nearly all in halides, and a like calculation of neutral oxygen vacancies was 0.8 eV off. All those tests but the oxygen vacancies' had VASP's energies for the supercells, and not our DFT code's. The cells weren't relaxed again in our DFT code, which would usually change the energies only slightly. A capture's relaxation and emission peak are more sensitive to that."}, "notes": ["Charges from +1 to −1 were calculated, in a supercell of 56 atoms whose images lie 10.5 Å apart. There, at one mean-value k-point, away from Γ, VASP relaxed nine defect structures with PBEsol, and then, with r²SCAN, the best at each charge that the defect held. A relaxation stops, often at its first step in the second functional, once it is predicted to gain under 4 meV more in the first or 8 meV in the second, and that gain is counted. One that runs out of steps may have up to 50 meV left. The size correction (after Kumagai and Oba) uses a static permittivity of 18.3.", "The remaining notes are on the crystal's structure and ground state.", "The gap in r²SCAN is typically 20 to 30% too narrow, by our tests."], "caution": "Some of these results are doubtful; see the notes after them.", "values": {"host_band_gap_eV": 4.84, "stable_charges": [0, -1], "further_charges_may_be_stable": true, "transition_levels": [{"charges": "0/-1", "above_valence_band_eV": 0.82, "below_conduction_band_eV": 4.01, "kind": "hole localised at the defect"}], "formation_energy_with_fermi_level_at_valence_band_top_eV": {"+1": null, "0": 1.36, "-1": 2.19}, "formation_energy_with_fermi_level_in_mid_gap_eV": -0.23, "growth_for_these_energies": {"favours_the_defect": "most", "chemical_potentials_from_elements_at_0_K_eV": {"Ba": -4.42, "La": -7.56}, "in_equilibrium_with": ["the phases into which the crystal would decompose, in its place", "O₂ gas at 1000 K and 1 bar", "solid BaO from the Materials Project", "solid La₂O₃ from the Materials Project"]}, "opposite_growth": {"chemical_potentials_from_elements_at_0_K_eV": {"Ba": -0.06, "La": -1.02}, "in_equilibrium_with": ["the phases into which the crystal would decompose, in its place", "solid BaO from the Materials Project", "solid La₂O₃ from the Materials Project", "solid Ba₂O from our own calculations"], "adds_to_formation_energy_eV": 2.18}, "unpaired_electrons": {"0": 1, "-1": 0}, "capture_of_a_carrier": {"charge_before": 0, "captures": "electron", "zero_phonon_line_eV": 4.01, "relaxation_energy_eV": 0.88, "mean_phonon_energy_meV": 38, "huang_rhys_factor": 23.0, "classical_barrier_to_nonradiative_capture_eV": 2.76, "emission_peak_if_radiative_eV": 3.13, "emission_width_at_300_K_eV": 0.55}}, "structure": {"origin_choice": 2, "cell": {"a": 10.492}, "sites": [["Ba", "8a", 0.125, 0.125, 0.125], ["La", "16d", 0.5, 0.5, 0.5], ["O", "32e", 0.2679, 0.2679, 0.2679]], "relaxed_in": "r²SCAN", "starting_structure": "a calculated one from the Materials Project"}, "ground_state": {"method": "r²SCAN", "program": "our DFT code", "energy_above_hull_meV_per_atom": 22, "magnetic_order": "none"}, "notes_on_the_results": {"notes": ["Aligned by the mean electrostatic potential, HSE06's valence-band top lies 0.66 eV below r²SCAN's, and its conduction-band bottom 0.15 eV above r²SCAN's, whose gap is 4.02 eV with the supercell's settings. Unless it is said below, a deep level stays put while those edges move, so its depth changes by that edge's shift.", "The formation energies and levels are from single points in our DFT code with r²SCAN, at the same k-point, on the structures that VASP relaxed: the perfect cell's and the defect's at charges of +1 and −1, and also as the trapped hole distorts it. The elements' energies are our DFT code's too, as the chemical potentials are. The structures, the spins, the orbitals that decide which states count and the relaxation that follows a capture are VASP's. So are r²SCAN's own gap and band edges above, and the energy by which the perfect crystal traps a carrier, which therefore compares only roughly with the energies here. Any other structure's energy is VASP's, plus the two codes' difference at the nearest of those charges.", "At the level (0/−1) the hole is localised on a single O (one with 2 Ba and 2 La neighbours). Its energy is taken from the orbital that it empties, in the distorted cell with that orbital filled, since r²SCAN would spread it out, and moves with the valence-band top from r²SCAN to HSE06. It isn't known whether the defect can turn positive, since no starting structure put a second hole into the first one's distortion.", "At a charge of −1, it has 6 O at 2.68 Å, where La had 6 O at 2.45 Å. At a charge of 0 the defect has the localised hole. 56% of its orbital is on one O, with 22% on another O and 7% on one Ba, up to 5.1 Å away. The first O's 2 bonds to La, of 2.40 Å, lengthen by 0.18 Å, and its 2 bonds to Ba, of 2.57 to 2.67 Å, change by between −0.13 and +0.06 Å.", "At a charge of +1 it or the atoms near it can rearrange, but the best such structure that was found didn't come out stable: it has 6 O at 2.53 to 2.84 Å, where La had 6 O at 2.45 Å, and lies 0.7 Å off the site, and 2 O atoms have moved 0.8 to 0.9 Å off their sites, and two O have formed a bond of 1.55 Å.", "These energies put the crystal 9 meV per atom above its competing phases of other formulas, which is within the functional's error, so it is taken as level with them, which narrows the chemical potentials' range or fixes them.", "At a charge of 0 the defect can capture an electron from the conduction-band bottom, which frees 4.01 eV. The atoms then move, by 3.0 amu^½ Å in mass-weighted distance, and give 0.88 eV to phonons, so the emission peaks at 3.13 eV. Of that relaxation, 0.38 eV is the correction for the cell's size, mostly for the ions' polarisation beyond it. The motion and its forces are only those within the cell. By the forces that set off that motion, the phonons' mean energy is 38 meV, and so the Huang–Rhys factor is 23. That makes the band 0.43 eV wide at half its height in the cold, and 0.55 eV at 300 K. The two states' parabolas cross 2.8 eV up, which is the classical barrier to capture without light. Any error in HSE06's gap passes into these energies. Stiff modes rule the phonons' mean energy, so the Huang–Rhys factor is a lower bound. In our tests in GaN, this method's emission peaks were 0.15 to 0.9 eV too low.", "Much of the conduction-band bottom lies on La, whose 4f levels r²SCAN misplaces, so the defect's levels are less sure than usual.", "By this method a hole also traps itself in the perfect crystal, by 0.47 eV, so no more than the rest of its depth binds it to the defect.", "O₂ is taken as no richer than at 1000 K and 1 bar, and all else is at 0 K. With the Fermi level less than 2.65 eV below the conduction-band bottom its energy is below zero, so it would form until it had pushed the Fermi level back.", "Only the nearest neighbours are listed, so longer bonds may be left out. HSE06 often makes so wide a gap too narrow, by a few tenths of an eV or, in the widest, by over 2 eV, so levels may lie further from one edge or both than is given, and one just inside the true gap may be missed. The edges' error also passes into the formation energies of charged states, and of those with a shallow or localised carrier.", "With two or more holes, this defect may have a lower structure than the search found, since two O atoms can then bond, and not every pair was tried. So the values that this is likeliest to change aren't given, and the others are for the structures that were found.", "The remaining notes are on the crystal's structure and ground state.", "The crystal lies 22 meV per atom above another structure of this formula, one from the Materials Project in space group Pnma."]}, "run_times": {"this_property": ["Our DFT code, r²SCAN single point, 5 runs: from 4 s (14 atoms, 3×3×3 k-mesh) to 48 s (56 atoms, 1 k-point, charged cell) on 4 vCPUs (Intel Xeon), summing to 2.9 min.", "Our DFT code, HSE06 single point with band energies (14 atoms, 16 k-points, bands at 1 k-point): 26 s on 16 vCPUs (AMD EPYC).", "Our DFT code, r²SCAN single point with band energies (14 atoms, 4×4×4 k-mesh, bands at 4 k-points): 9 s on 4 vCPUs (AMD EPYC).", "Our DFT code, r²SCAN DFPT Γ-point phonons, permittivity and Born charges with their ground state (14 atoms, 3×3×3 k-mesh, further k-points of its own for the field's response): 16 s on 16 vCPUs (AMD EPYC).", "pydefect, finite-size charge corrections, 12 runs: 2 to 4 s each on 4 vCPUs (AMD EPYC), summing to 29 s.", "Our DFT code, r²SCAN single point with band energies (14 atoms, 4×4×4 k-mesh, bands at 14 k-points): 24 s on 4 vCPUs (Intel Xeon).", "Its runs, timed or not, include those on the perfect crystal, and any on an element, but not those behind its hull of competing phases."]}}